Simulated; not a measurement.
{"formula": "NbRuSb", "space_group": "F-43m", "property": "dielectric response", "method": {"name": "r²SCAN perturbation theory, at 0 K", "program": "dft", "known_error": "In our tests against measurements, in r²SCAN, electronic permittivities over 5, in transition metals' compounds, were typically 16% too high (12 crystals), and static ones from 20 to 40 were 16% off (20, mostly measured at room temperature)."}, "notes": ["In our tests on crystals that have gaps under 1.5 eV and no Pb or Bi, the electronic permittivity was up to 40% off.", "The indices and the reflectance, at normal incidence, hold well below the gap and above the vibrations, and the polarisability is by Clausius and Mossotti's relation.", "The listed frequencies are harmonic, at Γ and transverse, with each degenerate set given once. Stability away from Γ wasn't calculated.", "The static permittivity is for a cell that keeps its shape, so it leaves out any part from a piezoelectric strain.", "The values leave out spin–orbit coupling."], "caution": "Some of these results are doubtful; see the notes after them.", "structure": {"cell": {"a": 6.162}, "sites": [["Nb", "4a", 0, 0, 0], ["Ru", "4c", 0.25, 0.25, 0.25], ["Sb", "4b", 0.5, 0.5, 0.5]], "relaxed_in": "r²SCAN", "starting_structure": "a calculated one from the Materials Project"}, "values": {"static_permittivity": 34.9, "electronic_permittivity": 20.1, "ionic_permittivity": 14.8, "refractive_index": 4.49, "principal_refractive_indices": [4.485, 4.485, 4.485], "birefringence": 0.0, "reflectance_below_the_gap": 0.404, "electronic_polarisability_Å3_per_formula_unit": 12.1, "static_permittivity_tensor": [[34.9, 0, 0], [0, 34.9, 0], [0, 0, 34.9]], "electronic_permittivity_tensor": [[20.1, 0, 0], [0, 20.1, 0], [0, 0, 20.1]], "born_charges_e": [{"site": "Nb", "mean": 5.11}, {"site": "Ru", "mean": -7.49}, {"site": "Sb", "mean": 2.38}], "infrared_active_frequencies_cm-1": [187, 229], "permittivity_that_each_adds": [1.89, 12.9], "other_optical_frequencies_cm-1": [], "highest_polar_longitudinal_frequency_cm-1": 297}, "ground_state": {"method": "r²SCAN", "program": "dft", "energy_above_hull_meV_per_atom": 0, "magnetic_order": "none"}, "notes_on_the_results": {"notes": ["The k-mesh may be coarse for the vibrations. It wasn't refined further, since a small error in their forces would change the static permittivity by under 4%.", "Of the 14.8 that the ions add to the mean permittivity, 12.9 comes from the vibration at 229 cm⁻¹ (kinetic energy 68% Ru, 20% Sb and 12% Nb) and 1.89 from that at 187 cm⁻¹ (58% Nb and 42% Sb). The polar vibrations' mean frequency, weighted by what each adds and taken over inverse squares, is 222 cm⁻¹.", "The lowest optical vibration's kinetic energy is 58% Nb and 42% Sb, and the highest one's 68% Ru, 20% Sb and 12% Nb.", "The remaining notes are on the crystal's structure and ground state.", "Without spin–orbit coupling, a narrow gap in r²SCAN of a compound of Sb, Te, Hg or Tl can be too wide as well as too narrow."]}, "run_times": {"this_property": ["r²SCAN DFPT Γ-point phonons, permittivity and Born charges with their ground state (3 atoms, 6×6×6 k-mesh, 6×6×6 k-mesh for the density and further k-points of its own for the field's response): 14 s on 4 vCPUs (AMD EPYC)."]}}